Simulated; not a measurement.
{"formula": "Rb3K3CrCl8", "space_group": "C2/m", "property": "refractive index and optical absorption", "method": {"name": "r²SCAN+U+rVV10 by independent particles, moved to HSE06's gap, without excitons, local fields, phonons or spin–orbit coupling", "program": "dft", "known_error": "We have no test on magnets, and in our tests on 54 other crystals with direct gaps over 1.2 eV, it missed the refractive index measured below the gap by 3% on average."}, "notes": ["In a magnet one shift for all transitions is crude, and those within an ion's own shell, which colour many such crystals, are missing.", "The onsets share the error of HSE06's gap. In our tests on 44 magnetic insulators of 3d metals, HSE06 missed the measured gap, mostly an edge of absorption, by 0.7 eV on average, and was usually too wide.", "Coordinates of k are in the reciprocal axes of the conventional cell.", "The remaining notes are on the crystal's structure and ground state.", "In our tests on five chlorides and bromides, the gap in r²SCAN with a U was up to 1.5 eV too narrow.", "r²SCAN+U+rVV10 can choose the wrong magnetic order, or give one to a crystal that really has none.", "With a U, an order of the d orbitals can distort a crystal far more than it really does."], "caution": "Some of these results are doubtful; see the notes after them.", "structure": {"cell": {"a": 15.252, "b": 8.757, "c": 8.994, "beta": 124.4}, "sites": [["Rb", "2a", 0, 0, 0], ["Rb", "4e", 0.25, 0.25, 0], ["K", "2d", 0, 0.5, 0.5], ["K", "4f", 0.25, 0.25, 0.5], ["Cr", "2c", 0, 0, 0.5], ["Cl", "4i", 0.2318, 0, 0.7227], ["Cl", "4i", 0.2553, 0, 0.2649], ["Cl", "8j", 0.0034, 0.1984, 0.3117]], "relaxed_in": "r²SCAN+U+rVV10 (U = 1 eV on Cr)", "starting_structure": "a calculated one from the Alexandria database"}, "values": {"refractive_index_at_long_wavelengths": 1.53, "electronic_permittivity": 2.33, "refractive_index_at_589_nm": 1.54, "refractive_index_at_589_nm_by_polarisation": {"perpendicular to the bc plane": 1.53, "along b": 1.54, "along c": 1.55}, "birefringence_at_long_wavelengths": 0.016, "birefringence_at_589_nm": 0.017, "abbe_number": 52, "onset_of_direct_absorption_at_1_per_μm_eV": 5.64, "onset_above_band_gap_eV": 2.24, "onset_of_direct_absorption_at_10_per_μm_eV": 6.31, "direct_absorption_at_589_nm_per_μm": 0, "efficiency_of_an_ideal_solar_cell_0.5_μm_thick_by_direct_absorption_percent": 0.2}, "ground_state": {"method": "r²SCAN+U+rVV10", "program": "dft", "energy_above_hull_meV_per_atom": 45, "magnetic_order": "ferromagnetic", "kind_of_order_is_decided_in_this_method": false}, "notes_on_the_results": {"notes": ["Every transition is moved up by 1.68 eV, which makes the least direct gap 3.42 eV, as in HSE06. That is also its band gap, to within 0.02 eV.", "The transition across r²SCAN+U+rVV10's least direct gap, at a point near k = (0.01, 0.48, −0.49), is weak: its Kane energy 2|p|²/m is 0.02 eV, as a mean over polarisations. No transition at that point up to 3.0 eV higher has a mean Kane energy of 1 eV.", "Direct absorption that is under 1 per μm, but can still matter in a thick piece, begins at the least direct gap of 3.42 eV.", "Some polarisation reaches 1 per μm at 3.42 eV, but from 3.49 to 5.20 eV none does, and only at 5.75 eV do they all. The first polarisation lies nearly perpendicular to the bc plane and the last at 6° from c, 79° apart. In between, the strongest absorption falls back to 0.00 per μm, at 3.74 eV.", "Up to 10 eV, the mean ε₂, smoothed by 0.1 eV, has peaks of 0.40 at 6.4 eV and 1.5 at 7.4 eV.", "A weaker band lies below the main absorption, and the onset at 1 per μm may be either's.", "The remaining notes are on the crystal's structure and ground state.", "The crystal's relaxation began in space group R-3m with 15 atoms in the primitive cell, and didn't keep that symmetry.", "The magnetic order is undecided, since the lowest states are too close to rank with confidence. The spins lie 8.8 Å or more apart and hardly couple, so they would be paramagnetic at all but the lowest temperatures."]}, "run_times": {"this_property": ["HSE06 single point with band energies (15 atoms, 16 k-points, bands at 4 k-points, spin-polarised): 53 s on 16 vCPUs (Intel Xeon).", "r²SCAN+U+rVV10 single point with independent-particle optics (15 atoms, 100 k-points, 155 bands, k·p interpolation between the k-points, spin-polarised): 2.0 min on 16 vCPUs (Intel Xeon).", "r²SCAN+U+rVV10 single point with independent-particle optics (15 atoms, 100 k-points, 1 k-point for the optics, 35 empty bands, spin-polarised): 61 s on 16 vCPUs (Intel Xeon).", "Together these used 63 vCPU-minutes."]}}